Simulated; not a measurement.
{"material": "amorphous Sc₀.₈Si₀.₂O₁.₆ on 4H-SiC", "family": "amorphous insulators on GaN and silicon carbide", "design": {"channel": "4H-SiC", "host": "Sc", "guest": "Si", "share": 0.2, "nitrogen": 0}, "what": "one periodic stack of amorphous Sc₀.₈Si₀.₂O₁.₆ and 4H-SiC(0001), with two interfaces", "formula": "Sc32C120H24O76Si128", "method": "Quenched from the melt with the learned potential PET-MAD, and partly relaxed in r²SCAN with the channel's inner planes held. The barriers use this stack's line-up, HSE06 edges for the channel, and dielectric-dependent PBE0 edges for the vibrating glass. The channel is two mirrored halves, whose backs are capped with hydrogen and face each other across a gap.", "check_against_measurements": {"summary": "Barriers for holes were compared with 18 photoemission values from three groups, mostly of simple oxides on GaN. A change of insulator within one group's values was 0.63 eV off, against 1.03 eV for predicting no change, but among the metal oxides alone it was hardly better than predicting no change. Barriers for electrons failed the same check (1.6 eV off, no better than no change), and oxynitrides, the interface's own dipole and the other properties are unchecked.", "properties": {"barrier for holes": {"bar": "missed, with an error in a change of 0.63 eV, where 0.5 was allowed and predicting no change gives 1.03", "least_change_taken_as_resolved": "0.65 eV"}}, "failed": {"barrier for electrons": "an error in a change of 1.63 eV, against a bar of 0.50 and 1.60 for predicting no change"}}, "known_limit": "Against 12 measured cases on GaN and SiC, ten of this method's conduction edges were within about 0.8 eV, as often high as low. MgO's was about 3 eV too low, and that of an oxide of Al and Ti 1.5 eV too high. So a change in the barrier for electrons between insulators was no better than predicting none.", "caveats": ["By our own rule, a cell is partly crystallised if its cations' strongest Bragg peak is over half a perfect crystal's. Glassy ones have 0.15 to 0.4 of it, and some lie between.", "The hybrid's gaps of these glasses can miss those of real films by about 2 eV either way. Silica's is 9.9 eV against a measured 8.9 (Afanas'ev and Stesmans, 2000), and MgO's barriers on GaN are 2.3 eV for holes and 0.1 for electrons, against a measured 1.2 and 2.8 (Supardan and colleagues, 2019)."], "quench_ps": 13.8, "partly_crystallised": false, "strongest_bragg_peak_of_the_cations": 0.262, "barriers_ev": {"electrons": 1.574, "holes": 1.777}, "r2scan_gap_at_one_k_point_ev": 1.339, "largest_force_left_ev_angstrom": 0.04, "structure_from_learned_potential": {"lattice_angstrom": [[9.228, 5.328, 0.0], [-9.228, 5.328, 0.0], [0.0, 0.0, 45.843]], "sites_fractional": [["Si", 0.9961, 0.4943, 0.5984], ["Si", 0.1658, 0.8377, 0.5972], ["Si", 0.9984, 0.9983, 0.5984], ["Si", 0.1669, 0.3322, 0.5963], ["Si", 0.321, 0.6633, 0.5994], ["Si", 0.3346, 0.1657, 0.599], ["Si", 0.4961, 0.4984, 0.598], ["Si", 0.6649, 0.833, 0.5908], ["Si", 0.5013, 0.0073, 0.5994], ["Si", 0.6687, 0.3345, 0.5977], ["Si", 0.8363, 0.6662, 0.5965], ["Si", 0.8308, 0.1686, 0.5994], ["C", 0.1607, 0.6663, 0.5843], ["C", 0.3349, 0.0013, 0.584], ["C", 0.1665, 0.1641, 0.5845], ["C", 0.3318, 0.503, 0.5841], ["C", 0.4956, 0.8328, 0.5868], ["C", 0.4996, 0.3331, 0.5845], ["C", 0.6662, 0.6659, 0.5846], ["C", 0.8319, 0.0017, 0.5848], ["C", 0.6669, 0.1668, 0.5841], ["C", 0.8334, 0.4995, 0.5834], ["C", 0.9988, 0.8346, 0.5832], ["C", 0.9982, 0.33, 0.5839], ["Si", 0.165, 0.666, 0.5431], ["Si", 0.3339, 0.001, 0.543], ["Si", 0.1671, 0.1659, 0.5431], ["Si", 0.3325, 0.5005, 0.543], ["Si", 0.4984, 0.8332, 0.5429], ["Si", 0.4994, 0.3326, 0.5432], ["Si", 0.6666, 0.6659, 0.5422], ["Si", 0.8339, 0.0012, 0.5425], ["Si", 0.6667, 0.1671, 0.5431], ["Si", 0.8338, 0.4998, 0.5427], ["Si", 0.0004, 0.8337, 0.5426], ["Si", 0.9992, 0.3328, 0.5429], ["C", 0.1667, 0.5, 0.5292], ["C", 0.3333, 0.8333, 0.5292], ["C", 0.1667, 1.0, 0.5292], ["C", 0.3333, 0.3333, 0.5292], ["C", 0.5, 0.6667, 0.5292], ["C", 0.5, 0.1667, 0.5292], ["C", 0.6667, 0.5, 0.5292], ["C", 0.8333, 0.8333, 0.5292], ["C", 0.6667, 1.0, 0.5292], ["C", 0.8333, 0.3333, 0.5292], ["C", 0.0, 0.6667, 0.5292], ["C", 0.0, 0.1667, 0.5292], ["Si", 0.1667, 0.5, 0.4879], ["Si", 0.3333, 0.8333, 0.4879], ["Si", 0.1667, 1.0, 0.4879], ["Si", 0.3333, 0.3333, 0.4879], ["Si", 0.5, 0.6667, 0.4879], ["Si", 0.5, 0.1667, 0.4879], ["Si", 0.6667, 0.5, 0.4879], ["Si", 0.8333, 0.8333, 0.4879], ["Si", 0.6667, 1.0, 0.4879], ["Si", 0.8333, 0.3333, 0.4879], ["Si", 0.0, 0.6667, 0.4879], ["Si", 0.0, 0.1667, 0.4879], ["C", 0.1667, 0.6667, 0.4742], ["C", 0.3333, 0.0, 0.4742], ["C", 0.1667, 0.1667, 0.4742], ["C", 0.3333, 0.5, 0.4742], ["C", 0.5, 0.8333, 0.4742], ["C", 0.5, 0.3333, 0.4742], ["C", 0.6667, 0.6667, 0.4742], ["C", 0.8333, 0.0, 0.4742], ["C", 0.6667, 0.1667, 0.4742], ["C", 0.8333, 0.5, 0.4742], ["C", 0.0, 0.8333, 0.4742], ["C", 0.0, 0.3333, 0.4742], ["Si", 0.1667, 0.6667, 0.433], ["Si", 0.3333, 0.0, 0.433], ["Si", 0.1667, 0.1667, 0.433], ["Si", 0.3333, 0.5, 0.433], ["Si", 0.5, 0.8333, 0.433], ["Si", 0.5, 0.3333, 0.433], ["Si", 0.6667, 0.6667, 0.433], ["Si", 0.8333, 0.0, 0.433], ["Si", 0.6667, 0.1667, 0.433], ["Si", 0.8333, 0.5, 0.433], ["Si", 0.0, 0.8333, 0.433], ["Si", 0.0, 0.3333, 0.433], ["C", 1.0, 0.5, 0.4194], ["C", 0.1667, 0.8333, 0.4194], ["C", 0.0, 0.0, 0.4194], ["C", 0.1667, 0.3333, 0.4194], ["C", 0.3333, 0.6667, 0.4194], ["C", 0.3333, 0.1667, 0.4194], ["C", 0.5, 0.5, 0.4194], ["C", 0.6667, 0.8333, 0.4194], ["C", 0.5, 1.0, 0.4194], ["C", 0.6667, 0.3333, 0.4194], ["C", 0.8333, 0.6667, 0.4194], ["C", 0.8333, 0.1667, 0.4194], ["Si", 1.0, 0.5, 0.3781], ["Si", 0.1667, 0.8333, 0.3781], ["Si", 0.0, 0.0, 0.3781], ["Si", 0.1667, 0.3333, 0.3781], ["Si", 0.3333, 0.6667, 0.3781], ["Si", 0.3333, 0.1667, 0.3781], ["Si", 0.5, 0.5, 0.3781], ["Si", 0.6667, 0.8333, 0.3781], ["Si", 0.5, 1.0, 0.3781], ["Si", 0.6667, 0.3333, 0.3781], ["Si", 0.8333, 0.6667, 0.3781], ["Si", 0.8333, 0.1667, 0.3781], ["C", 0.1667, 0.6667, 0.3643], ["C", 0.3333, 0.0, 0.3643], ["C", 0.1667, 0.1667, 0.3643], ["C", 0.3333, 0.5, 0.3643], ["C", 0.5, 0.8333, 0.3643], ["C", 0.5, 0.3333, 0.3643], ["C", 0.6667, 0.6667, 0.3643], ["C", 0.8333, 0.0, 0.3643], ["C", 0.6667, 0.1667, 0.3643], ["C", 0.8333, 0.5, 0.3643], ["C", 0.0, 0.8333, 0.3643], ["C", 0.0, 0.3333, 0.3643], ["H", 0.1667, 0.6667, 0.341], ["H", 0.3333, 0.0, 0.341], ["H", 0.1667, 0.1667, 0.341], ["H", 0.3333, 0.5, 0.341], ["H", 0.5, 0.8333, 0.341], ["H", 0.5, 0.3333, 0.341], ["H", 0.6667, 0.6667, 0.341], ["H", 0.8333, 0.0, 0.341], ["H", 0.6667, 0.1667, 0.341], ["H", 0.8333, 0.5, 0.341], ["H", 0.0, 0.8333, 0.341], ["H", 0.0, 0.3333, 0.341], ["Si", 0.0071, 0.5019, 0.0005], ["Si", 0.1678, 0.8374, 0.9992], ["Si", 0.9994, 0.0015, 0.0003], ["Si", 0.1727, 0.336, 0.9995], ["Si", 0.3364, 0.6715, 0.9987], ["Si", 0.3331, 0.1666, 0.001], ["Si", 0.5047, 0.503, 0.999], ["Si", 0.6662, 0.8362, 0.9997], ["Si", 0.5003, 0.0023, 0.9992], ["Si", 0.672, 0.3382, 0.999], ["Si", 0.8362, 0.6688, 0.9993], ["Si", 0.8324, 0.1699, 0.0002], ["C", 0.17, 0.6713, 0.0133], ["C", 0.3348, 0.001, 0.0137], ["C", 0.1669, 0.167, 0.0141], ["C", 0.3379, 0.5037, 0.0126], ["C", 0.5022, 0.8376, 0.0136], ["C", 0.5028, 0.3357, 0.0129], ["C", 0.6696, 0.6696, 0.0128], ["C", 0.8329, 0.0021, 0.0134], ["C", 0.6663, 0.1694, 0.0132], ["C", 0.8373, 0.5034, 0.0132], ["C", 0.0, 0.8348, 0.0133], ["C", 0.0032, 0.3333, 0.0137], ["Si", 0.1675, 0.6678, 0.0546], ["Si", 0.3336, 0.9997, 0.0549], ["Si", 0.1664, 0.1667, 0.055], ["Si", 0.3342, 0.5007, 0.0544], ["Si", 0.5003, 0.8342, 0.0547], ["Si", 0.5006, 0.3339, 0.0546], ["Si", 0.667, 0.6671, 0.0546], ["Si", 0.8331, 0.0004, 0.0548], ["Si", 0.6663, 0.1671, 0.0547], ["Si", 0.8339, 0.5007, 0.0547], ["Si", 0.9999, 0.8333, 0.0548], ["Si", 0.0007, 0.3331, 0.0548], ["C", 0.1667, 0.5, 0.0685], ["C", 0.3333, 0.8333, 0.0685], ["C", 0.1667, 1.0, 0.0685], ["C", 0.3333, 0.3333, 0.0685], ["C", 0.5, 0.6667, 0.0685], ["C", 0.5, 0.1667, 0.0685], ["C", 0.6667, 0.5, 0.0685], ["C", 0.8333, 0.8333, 0.0685], ["C", 0.6667, 1.0, 0.0685], ["C", 0.8333, 0.3333, 0.0685], ["C", 0.0, 0.6667, 0.0685], ["C", 0.0, 0.1667, 0.0685], ["Si", 0.1667, 0.5, 0.1098], ["Si", 0.3333, 0.8333, 0.1098], ["Si", 0.1667, 1.0, 0.1098], ["Si", 0.3333, 0.3333, 0.1098], ["Si", 0.5, 0.6667, 0.1098], ["Si", 0.5, 0.1667, 0.1098], ["Si", 0.6667, 0.5, 0.1098], ["Si", 0.8333, 0.8333, 0.1098], ["Si", 0.6667, 1.0, 0.1098], ["Si", 0.8333, 0.3333, 0.1098], ["Si", 0.0, 0.6667, 0.1098], ["Si", 0.0, 0.1667, 0.1098], ["C", 0.1667, 0.6667, 0.1236], ["C", 0.3333, 0.0, 0.1236], ["C", 0.1667, 0.1667, 0.1236], ["C", 0.3333, 0.5, 0.1236], ["C", 0.5, 0.8333, 0.1236], ["C", 0.5, 0.3333, 0.1236], ["C", 0.6667, 0.6667, 0.1236], ["C", 0.8333, 0.0, 0.1236], ["C", 0.6667, 0.1667, 0.1236], ["C", 0.8333, 0.5, 0.1236], ["C", 0.0, 0.8333, 0.1236], ["C", 0.0, 0.3333, 0.1236], ["Si", 0.1667, 0.6667, 0.1648], ["Si", 0.3333, 0.0, 0.1648], ["Si", 0.1667, 0.1667, 0.1648], ["Si", 0.3333, 0.5, 0.1648], ["Si", 0.5, 0.8333, 0.1648], ["Si", 0.5, 0.3333, 0.1648], ["Si", 0.6667, 0.6667, 0.1648], ["Si", 0.8333, 0.0, 0.1648], ["Si", 0.6667, 0.1667, 0.1648], ["Si", 0.8333, 0.5, 0.1648], ["Si", 0.0, 0.8333, 0.1648], ["Si", 0.0, 0.3333, 0.1648], ["C", 1.0, 0.5, 0.1784], ["C", 0.1667, 0.8333, 0.1784], ["C", 0.0, 0.0, 0.1784], ["C", 0.1667, 0.3333, 0.1784], ["C", 0.3333, 0.6667, 0.1784], ["C", 0.3333, 0.1667, 0.1784], ["C", 0.5, 0.5, 0.1784], ["C", 0.6667, 0.8333, 0.1784], ["C", 0.5, 1.0, 0.1784], ["C", 0.6667, 0.3333, 0.1784], ["C", 0.8333, 0.6667, 0.1784], ["C", 0.8333, 0.1667, 0.1784], ["Si", 1.0, 0.5, 0.2197], ["Si", 0.1667, 0.8333, 0.2197], ["Si", 0.0, 0.0, 0.2197], ["Si", 0.1667, 0.3333, 0.2197], ["Si", 0.3333, 0.6667, 0.2197], ["Si", 0.3333, 0.1667, 0.2197], ["Si", 0.5, 0.5, 0.2197], ["Si", 0.6667, 0.8333, 0.2197], ["Si", 0.5, 1.0, 0.2197], ["Si", 0.6667, 0.3333, 0.2197], ["Si", 0.8333, 0.6667, 0.2197], ["Si", 0.8333, 0.1667, 0.2197], ["C", 0.1667, 0.6667, 0.2335], ["C", 0.3333, 0.0, 0.2335], ["C", 0.1667, 0.1667, 0.2335], ["C", 0.3333, 0.5, 0.2335], ["C", 0.5, 0.8333, 0.2335], ["C", 0.5, 0.3333, 0.2335], ["C", 0.6667, 0.6667, 0.2335], ["C", 0.8333, 0.0, 0.2335], ["C", 0.6667, 0.1667, 0.2335], ["C", 0.8333, 0.5, 0.2335], ["C", 0.0, 0.8333, 0.2335], ["C", 0.0, 0.3333, 0.2335], ["H", 0.1667, 0.6667, 0.2568], ["H", 0.3333, 0.0, 0.2568], ["H", 0.1667, 0.1667, 0.2568], ["H", 0.3333, 0.5, 0.2568], ["H", 0.5, 0.8333, 0.2568], ["H", 0.5, 0.3333, 0.2568], ["H", 0.6667, 0.6667, 0.2568], ["H", 0.8333, 0.0, 0.2568], ["H", 0.6667, 0.1667, 0.2568], ["H", 0.8333, 0.5, 0.2568], ["H", 0.0, 0.8333, 0.2568], ["H", 0.0, 0.3333, 0.2568], ["O", 0.8317, 0.7936, 0.9079], ["Sc", 0.665, 0.2023, 0.6678], ["Sc", 0.871, 0.8103, 0.8636], ["Si", 0.1716, 0.7094, 0.8989], ["Sc", 0.9883, 0.835, 0.6581], ["O", 0.5037, 0.025, 0.6347], ["O", 0.1416, 0.2218, 0.6856], ["O", 0.1727, 0.5576, 0.8969], ["O", 0.1638, 0.7675, 0.8661], ["O", 0.3607, 0.9295, 0.7495], ["O", 0.1738, 0.3306, 0.6318], ["Sc", 0.3854, 0.137, 0.7595], ["O", 0.5495, 0.9309, 0.8067], ["O", 0.8401, 0.1772, 0.8526], ["Si", 0.1034, 0.081, 0.7077], ["Sc", 0.8832, 0.5065, 0.9398], ["Sc", 0.6821, 0.0681, 0.7752], ["O", 0.4277, 0.443, 0.6935], ["O", 0.8271, 0.1706, 0.9642], ["Si", 0.2548, 0.1186, 0.8134], ["O", 0.7885, 0.2779, 0.7476], ["O", 0.6581, 0.8312, 0.9634], ["O", 0.057, 0.3292, 0.7338], ["O", 0.3287, 0.1628, 0.9654], ["O", 0.3431, 0.2524, 0.7896], ["Sc", 0.256, 0.4458, 0.7128], ["O", 0.0562, 0.67, 0.672], ["O", 0.3476, 0.6865, 0.964], ["O", 0.8356, 0.3509, 0.9108], ["O", 0.2918, 0.9997, 0.7993], ["O", 0.2915, 0.6664, 0.6343], ["Si", 0.4477, 0.6171, 0.7539], ["O", 0.1406, 0.9645, 0.6896], ["Sc", 0.618, 0.5021, 0.7113], ["O", 0.9776, 0.0173, 0.8586], ["O", 0.9821, 0.9837, 0.6335], ["O", 0.8682, 0.2915, 0.6912], ["O", 0.9338, 0.7799, 0.7532], ["O", 0.7777, 0.4806, 0.7816], ["O", 0.8361, 0.6752, 0.6912], ["Sc", 0.6691, 0.1814, 0.9326], ["O", 0.6893, 0.349, 0.9631], ["Si", 0.927, 0.3595, 0.7249], ["Sc", 0.7992, 0.8811, 0.7516], ["Sc", 0.3497, 0.8511, 0.7909], ["O", 0.3201, 0.8007, 0.6816], ["O", 0.0242, 0.6851, 0.9149], ["O", 0.3971, 0.6085, 0.8445], ["Sc", 0.163, 0.2535, 0.7693], ["O", 0.3195, 0.8372, 0.9132], ["O", 0.8381, 0.6703, 0.9622], ["Si", 0.2006, 0.6536, 0.6649], ["Sc", 0.4838, 0.8255, 0.935], ["O", 0.1641, 0.0198, 0.9126], ["O", 0.0125, 0.4988, 0.8457], ["Sc", 0.3364, 0.9863, 0.6633], ["O", 0.3283, 0.3484, 0.9026], ["O", 0.5806, 0.1889, 0.7811], ["O", 0.016, 0.4976, 0.9654], ["O", 0.9878, 0.4723, 0.6338], ["Sc", 0.9632, 0.1431, 0.8216], ["Si", 0.0694, 0.6677, 0.8389], ["Sc", 0.7869, 0.0201, 0.8808], ["Sc", 0.1707, 0.1691, 0.8798], ["O", 0.1783, 0.3274, 0.964], ["O", 0.1539, 0.3492, 0.8583], ["O", 0.1698, 0.4996, 0.6786], ["O", 0.8428, 0.6653, 0.632], ["O", 0.8585, 0.0613, 0.782], ["O", 0.4992, 0.07, 0.6923], ["O", 0.6873, 0.3396, 0.6327], ["Sc", 0.4576, 0.8851, 0.7182], ["O", 0.4936, 0.196, 0.9194], ["O", 0.1744, 0.688, 0.8111], ["O", 0.3757, 0.664, 0.7267], ["O", 0.981, 0.1789, 0.903], ["O", 0.831, 0.1698, 0.6353], ["O", 0.4891, 0.4949, 0.6329], ["Sc", 0.3276, 0.0122, 0.9349], ["O", 0.5067, 0.6712, 0.9123], ["O", 0.6474, 0.0058, 0.9117], ["O", 0.5226, 0.5043, 0.9626], ["O", 0.7017, 0.8302, 0.8562], ["Sc", 0.1994, 0.4995, 0.8248], ["O", 0.5684, 0.3415, 0.7411], ["Sc", 0.0008, 0.7208, 0.7182], ["O", 0.9367, 0.9935, 0.7174], ["Sc", 0.8558, 0.6823, 0.791], ["O", 0.1682, 0.8608, 0.6325], ["O", 0.4987, 0.0058, 0.9626], ["O", 0.6101, 0.657, 0.7422], ["Sc", 0.3416, 0.3368, 0.6568], ["O", 0.9719, 0.5284, 0.7255], ["Sc", 0.6658, 0.6887, 0.9373], ["Sc", 0.4224, 0.3232, 0.9365], ["O", 0.9441, 0.71, 0.8328], ["O", 0.6727, 0.3827, 0.6851], ["Sc", 0.3424, 0.5277, 0.8852], ["O", 0.1647, 0.8577, 0.9638], ["O", 0.2817, 0.1519, 0.8472], ["O", 0.4153, 0.6716, 0.7846], ["O", 0.091, 0.3339, 0.7994], ["Sc", 0.013, 0.2977, 0.6603], ["Sc", 0.0009, 0.1816, 0.9448], ["Sc", 0.5712, 0.7619, 0.8203], ["O", 0.7282, 0.7606, 0.7955], ["Sc", 0.0077, 0.857, 0.9351], ["O", 0.6413, 0.9396, 0.7407], ["Sc", 0.84, 0.5162, 0.661], ["Sc", 0.9771, 0.3513, 0.8785], ["O", 0.3397, 0.1664, 0.6354], ["Si", 0.6847, 0.3373, 0.7636], ["O", 0.2146, 0.1424, 0.7355], ["O", 0.9893, 0.001, 0.9641], ["O", 0.0926, 0.0784, 0.8021], ["O", 0.3376, 0.4409, 0.7527]]}, "structure_after_r2scan": {"lattice_angstrom": [[9.228, 5.328, 0.0], [-9.228, 5.328, 0.0], [0.0, 0.0, 45.843]], "sites_fractional": [["Si", 0.9961, 0.4929, 0.5986], ["Si", 0.165, 0.8353, 0.5974], ["Si", 0.9973, 0.996, 0.5987], ["Si", 0.1665, 0.3304, 0.5966], ["Si", 0.3207, 0.6611, 0.5994], ["Si", 0.3338, 0.1637, 0.5992], ["Si", 0.4957, 0.4967, 0.5983], ["Si", 0.6644, 0.8313, 0.5912], ["Si", 0.5006, 0.0048, 0.5994], ["Si", 0.6678, 0.3326, 0.5979], ["Si", 0.8353, 0.6643, 0.5967], ["Si", 0.8301, 0.1664, 0.5994], ["C", 0.1606, 0.6648, 0.5844], ["C", 0.334, 0.9993, 0.5842], ["C", 0.1657, 0.1624, 0.5846], ["C", 0.3313, 0.5011, 0.5842], ["C", 0.495, 0.8308, 0.5867], ["C", 0.4991, 0.3316, 0.5846], ["C", 0.6654, 0.6643, 0.5845], ["C", 0.8314, 0.9999, 0.5847], ["C", 0.6661, 0.1652, 0.5841], ["C", 0.8329, 0.4979, 0.5836], ["C", 0.9983, 0.8327, 0.5834], ["C", 0.9983, 0.3288, 0.5841], ["Si", 0.1648, 0.6656, 0.5433], ["Si", 0.3338, 0.0008, 0.5432], ["Si", 0.1669, 0.1653, 0.5433], ["Si", 0.3324, 0.5001, 0.5432], ["Si", 0.4984, 0.8329, 0.5429], ["Si", 0.4993, 0.3323, 0.5434], ["Si", 0.6664, 0.6657, 0.5423], ["Si", 0.8338, 0.0008, 0.5425], ["Si", 0.6666, 0.1668, 0.5432], ["Si", 0.8339, 0.4996, 0.5429], ["Si", 0.0004, 0.8334, 0.5427], ["Si", 0.9992, 0.3326, 0.5431], ["C", 0.1667, 0.5, 0.5292], ["C", 0.3333, 0.8333, 0.5292], ["C", 0.1667, 1.0, 0.5292], ["C", 0.3333, 0.3333, 0.5292], ["C", 0.5, 0.6667, 0.5292], ["C", 0.5, 0.1667, 0.5292], ["C", 0.6667, 0.5, 0.5292], ["C", 0.8333, 0.8333, 0.5292], ["C", 0.6667, 1.0, 0.5292], ["C", 0.8333, 0.3333, 0.5292], ["C", 0.0, 0.6667, 0.5292], ["C", 0.0, 0.1667, 0.5292], ["Si", 0.1667, 0.5, 0.4879], ["Si", 0.3333, 0.8333, 0.4879], ["Si", 0.1667, 1.0, 0.4879], ["Si", 0.3333, 0.3333, 0.4879], ["Si", 0.5, 0.6667, 0.4879], ["Si", 0.5, 0.1667, 0.4879], ["Si", 0.6667, 0.5, 0.4879], ["Si", 0.8333, 0.8333, 0.4879], ["Si", 0.6667, 1.0, 0.4879], ["Si", 0.8333, 0.3333, 0.4879], ["Si", 0.0, 0.6667, 0.4879], ["Si", 0.0, 0.1667, 0.4879], ["C", 0.1667, 0.6667, 0.4742], ["C", 0.3333, 0.0, 0.4742], ["C", 0.1667, 0.1667, 0.4742], ["C", 0.3333, 0.5, 0.4742], ["C", 0.5, 0.8333, 0.4742], ["C", 0.5, 0.3333, 0.4742], ["C", 0.6667, 0.6667, 0.4742], ["C", 0.8333, 0.0, 0.4742], ["C", 0.6667, 0.1667, 0.4742], ["C", 0.8333, 0.5, 0.4742], ["C", 0.0, 0.8333, 0.4742], ["C", 0.0, 0.3333, 0.4742], ["Si", 0.1667, 0.6667, 0.433], ["Si", 0.3333, 0.0, 0.433], ["Si", 0.1667, 0.1667, 0.433], ["Si", 0.3333, 0.5, 0.433], ["Si", 0.5, 0.8333, 0.433], ["Si", 0.5, 0.3333, 0.433], ["Si", 0.6667, 0.6667, 0.433], ["Si", 0.8333, 0.0, 0.433], ["Si", 0.6667, 0.1667, 0.433], ["Si", 0.8333, 0.5, 0.433], ["Si", 0.0, 0.8333, 0.433], ["Si", 0.0, 0.3333, 0.433], ["C", 1.0, 0.5, 0.4194], ["C", 0.1667, 0.8333, 0.4194], ["C", 0.0, 0.0, 0.4194], ["C", 0.1667, 0.3333, 0.4194], ["C", 0.3333, 0.6667, 0.4194], ["C", 0.3333, 0.1667, 0.4194], ["C", 0.5, 0.5, 0.4194], ["C", 0.6667, 0.8333, 0.4194], ["C", 0.5, 1.0, 0.4194], ["C", 0.6667, 0.3333, 0.4194], ["C", 0.8333, 0.6667, 0.4194], ["C", 0.8333, 0.1667, 0.4194], ["Si", 1.0, 0.5, 0.3781], ["Si", 0.1667, 0.8333, 0.3781], ["Si", 0.0, 0.0, 0.3781], ["Si", 0.1667, 0.3333, 0.3781], ["Si", 0.3333, 0.6667, 0.3781], ["Si", 0.3333, 0.1667, 0.3781], ["Si", 0.5, 0.5, 0.3781], ["Si", 0.6667, 0.8333, 0.3781], ["Si", 0.5, 1.0, 0.3781], ["Si", 0.6667, 0.3333, 0.3781], ["Si", 0.8333, 0.6667, 0.3781], ["Si", 0.8333, 0.1667, 0.3781], ["C", 0.1667, 0.6667, 0.3643], ["C", 0.3333, 0.0, 0.3643], ["C", 0.1667, 0.1667, 0.3643], ["C", 0.3333, 0.5, 0.3643], ["C", 0.5, 0.8333, 0.3643], ["C", 0.5, 0.3333, 0.3643], ["C", 0.6667, 0.6667, 0.3643], ["C", 0.8333, 0.0, 0.3643], ["C", 0.6667, 0.1667, 0.3643], ["C", 0.8333, 0.5, 0.3643], ["C", 0.0, 0.8333, 0.3643], ["C", 0.0, 0.3333, 0.3643], ["H", 0.1667, 0.6667, 0.341], ["H", 0.3333, 0.0, 0.341], ["H", 0.1667, 0.1667, 0.341], ["H", 0.3333, 0.5, 0.341], ["H", 0.5, 0.8333, 0.341], ["H", 0.5, 0.3333, 0.341], ["H", 0.6667, 0.6667, 0.341], ["H", 0.8333, 0.0, 0.341], ["H", 0.6667, 0.1667, 0.341], ["H", 0.8333, 0.5, 0.341], ["H", 0.0, 0.8333, 0.341], ["H", 0.0, 0.3333, 0.341], ["Si", 0.0059, 0.5012, 0.0009], ["Si", 0.1676, 0.8363, 0.9996], ["Si", 0.999, 1.0, 0.0007], ["Si", 0.1705, 0.3351, 0.0], ["Si", 0.3353, 0.6695, 0.9991], ["Si", 0.3329, 0.1662, 0.0008], ["Si", 0.5038, 0.5019, 0.9992], ["Si", 0.6657, 0.835, 0.0001], ["Si", 0.5002, 0.0005, 0.9994], ["Si", 0.6705, 0.3368, 0.999], ["Si", 0.8356, 0.6674, 0.9995], ["Si", 0.8326, 0.1689, 0.0007], ["C", 0.1694, 0.6703, 0.0136], ["C", 0.3348, 0.0006, 0.0137], ["C", 0.1668, 0.1662, 0.014], ["C", 0.3369, 0.5023, 0.0129], ["C", 0.5015, 0.836, 0.0138], ["C", 0.5021, 0.3347, 0.013], ["C", 0.6692, 0.6686, 0.013], ["C", 0.8328, 0.0012, 0.0136], ["C", 0.666, 0.1685, 0.0132], ["C", 0.8359, 0.5018, 0.0133], ["C", 0.9998, 0.8336, 0.0135], ["C", 0.0021, 0.3332, 0.0142], ["Si", 0.1674, 0.6676, 0.0546], ["Si", 0.3336, 0.9997, 0.0548], ["Si", 0.1665, 0.1664, 0.055], ["Si", 0.3341, 0.5004, 0.0544], ["Si", 0.5001, 0.8339, 0.0547], ["Si", 0.5005, 0.3336, 0.0545], ["Si", 0.667, 0.6669, 0.0546], ["Si", 0.833, 0.0001, 0.0549], ["Si", 0.6662, 0.1669, 0.0546], ["Si", 0.8335, 0.5003, 0.0547], ["Si", 0.9997, 0.833, 0.0548], ["Si", 0.0005, 0.3331, 0.055], ["C", 0.1667, 0.5, 0.0685], ["C", 0.3333, 0.8333, 0.0685], ["C", 0.1667, 1.0, 0.0685], ["C", 0.3333, 0.3333, 0.0685], ["C", 0.5, 0.6667, 0.0685], ["C", 0.5, 0.1667, 0.0685], ["C", 0.6667, 0.5, 0.0685], ["C", 0.8333, 0.8333, 0.0685], ["C", 0.6667, 1.0, 0.0685], ["C", 0.8333, 0.3333, 0.0685], ["C", 0.0, 0.6667, 0.0685], ["C", 0.0, 0.1667, 0.0685], ["Si", 0.1667, 0.5, 0.1098], ["Si", 0.3333, 0.8333, 0.1098], ["Si", 0.1667, 1.0, 0.1098], ["Si", 0.3333, 0.3333, 0.1098], ["Si", 0.5, 0.6667, 0.1098], ["Si", 0.5, 0.1667, 0.1098], ["Si", 0.6667, 0.5, 0.1098], ["Si", 0.8333, 0.8333, 0.1098], ["Si", 0.6667, 1.0, 0.1098], ["Si", 0.8333, 0.3333, 0.1098], ["Si", 0.0, 0.6667, 0.1098], ["Si", 0.0, 0.1667, 0.1098], ["C", 0.1667, 0.6667, 0.1236], ["C", 0.3333, 0.0, 0.1236], ["C", 0.1667, 0.1667, 0.1236], ["C", 0.3333, 0.5, 0.1236], ["C", 0.5, 0.8333, 0.1236], ["C", 0.5, 0.3333, 0.1236], ["C", 0.6667, 0.6667, 0.1236], ["C", 0.8333, 0.0, 0.1236], ["C", 0.6667, 0.1667, 0.1236], ["C", 0.8333, 0.5, 0.1236], ["C", 0.0, 0.8333, 0.1236], ["C", 0.0, 0.3333, 0.1236], ["Si", 0.1667, 0.6667, 0.1648], ["Si", 0.3333, 0.0, 0.1648], ["Si", 0.1667, 0.1667, 0.1648], ["Si", 0.3333, 0.5, 0.1648], ["Si", 0.5, 0.8333, 0.1648], ["Si", 0.5, 0.3333, 0.1648], ["Si", 0.6667, 0.6667, 0.1648], ["Si", 0.8333, 0.0, 0.1648], ["Si", 0.6667, 0.1667, 0.1648], ["Si", 0.8333, 0.5, 0.1648], ["Si", 0.0, 0.8333, 0.1648], ["Si", 0.0, 0.3333, 0.1648], ["C", 1.0, 0.5, 0.1784], ["C", 0.1667, 0.8333, 0.1784], ["C", 0.0, 0.0, 0.1784], ["C", 0.1667, 0.3333, 0.1784], ["C", 0.3333, 0.6667, 0.1784], ["C", 0.3333, 0.1667, 0.1784], ["C", 0.5, 0.5, 0.1784], ["C", 0.6667, 0.8333, 0.1784], ["C", 0.5, 1.0, 0.1784], ["C", 0.6667, 0.3333, 0.1784], ["C", 0.8333, 0.6667, 0.1784], ["C", 0.8333, 0.1667, 0.1784], ["Si", 1.0, 0.5, 0.2197], ["Si", 0.1667, 0.8333, 0.2197], ["Si", 0.0, 0.0, 0.2197], ["Si", 0.1667, 0.3333, 0.2197], ["Si", 0.3333, 0.6667, 0.2197], ["Si", 0.3333, 0.1667, 0.2197], ["Si", 0.5, 0.5, 0.2197], ["Si", 0.6667, 0.8333, 0.2197], ["Si", 0.5, 1.0, 0.2197], ["Si", 0.6667, 0.3333, 0.2197], ["Si", 0.8333, 0.6667, 0.2197], ["Si", 0.8333, 0.1667, 0.2197], ["C", 0.1667, 0.6667, 0.2335], ["C", 0.3333, 0.0, 0.2335], ["C", 0.1667, 0.1667, 0.2335], ["C", 0.3333, 0.5, 0.2335], ["C", 0.5, 0.8333, 0.2335], ["C", 0.5, 0.3333, 0.2335], ["C", 0.6667, 0.6667, 0.2335], ["C", 0.8333, 0.0, 0.2335], ["C", 0.6667, 0.1667, 0.2335], ["C", 0.8333, 0.5, 0.2335], ["C", 0.0, 0.8333, 0.2335], ["C", 0.0, 0.3333, 0.2335], ["H", 0.1667, 0.6667, 0.2568], ["H", 0.3333, 0.0, 0.2568], ["H", 0.1667, 0.1667, 0.2568], ["H", 0.3333, 0.5, 0.2568], ["H", 0.5, 0.8333, 0.2568], ["H", 0.5, 0.3333, 0.2568], ["H", 0.6667, 0.6667, 0.2568], ["H", 0.8333, 0.0, 0.2568], ["H", 0.6667, 0.1667, 0.2568], ["H", 0.8333, 0.5, 0.2568], ["H", 0.0, 0.8333, 0.2568], ["H", 0.0, 0.3333, 0.2568], ["O", 0.8338, 0.7965, 0.9082], ["Sc", 0.665, 0.194, 0.6673], ["Sc", 0.879, 0.801, 0.8642], ["Si", 0.1701, 0.7009, 0.8993], ["Sc", 0.9866, 0.8306, 0.6581], ["O", 0.5035, 0.0196, 0.6348], ["O", 0.1411, 0.2152, 0.686], ["O", 0.1729, 0.5501, 0.8983], ["O", 0.1618, 0.7551, 0.8662], ["O", 0.3694, 0.9223, 0.75], ["O", 0.1737, 0.3272, 0.6321], ["Sc", 0.3867, 0.1256, 0.7597], ["O", 0.5516, 0.9198, 0.8067], ["O", 0.8458, 0.1629, 0.8533], ["Si", 0.1037, 0.0732, 0.7077], ["Sc", 0.8808, 0.5008, 0.9396], ["Sc", 0.679, 0.0553, 0.7744], ["O", 0.4261, 0.4322, 0.6939], ["O", 0.8288, 0.1688, 0.9647], ["Si", 0.2515, 0.1021, 0.8133], ["O", 0.7871, 0.2665, 0.7477], ["O", 0.6571, 0.829, 0.9639], ["O", 0.0555, 0.3204, 0.7346], ["O", 0.3326, 0.1637, 0.9651], ["O", 0.3382, 0.2366, 0.7896], ["Sc", 0.2533, 0.435, 0.7132], ["O", 0.0529, 0.6631, 0.6723], ["O", 0.3457, 0.6824, 0.9644], ["O", 0.8404, 0.3418, 0.9117], ["O", 0.2941, 0.9868, 0.7996], ["O", 0.2909, 0.6606, 0.6344], ["Si", 0.4467, 0.6051, 0.754], ["O", 0.1414, 0.9576, 0.6895], ["Sc", 0.6174, 0.4919, 0.7115], ["O", 0.984, 0.0069, 0.8593], ["O", 0.9808, 0.9808, 0.6339], ["O", 0.8677, 0.2798, 0.6915], ["O", 0.9328, 0.7676, 0.7527], ["O", 0.7791, 0.4695, 0.782], ["O", 0.8321, 0.6651, 0.6914], ["Sc", 0.6724, 0.1715, 0.9332], ["O", 0.6836, 0.3461, 0.9627], ["Si", 0.9253, 0.3491, 0.725], ["Sc", 0.7975, 0.8683, 0.7515], ["Sc", 0.3516, 0.8376, 0.7912], ["O", 0.3151, 0.7914, 0.6817], ["O", 0.0219, 0.6793, 0.9148], ["O", 0.3986, 0.602, 0.8453], ["Sc", 0.16, 0.2387, 0.7698], ["O", 0.3173, 0.8306, 0.9135], ["O", 0.8382, 0.6679, 0.9624], ["Si", 0.1962, 0.6447, 0.6646], ["Sc", 0.4814, 0.8182, 0.9354], ["O", 0.1651, 0.0137, 0.9131], ["O", 0.0141, 0.4856, 0.8463], ["Sc", 0.3362, 0.9787, 0.6634], ["O", 0.3401, 0.3428, 0.9037], ["O", 0.5811, 0.1794, 0.7817], ["O", 0.0127, 0.4983, 0.9658], ["O", 0.9887, 0.4712, 0.6341], ["Sc", 0.9565, 0.1173, 0.8216], ["Si", 0.0694, 0.6535, 0.8389], ["Sc", 0.7914, 0.0055, 0.882], ["Sc", 0.1771, 0.164, 0.8806], ["O", 0.1707, 0.3249, 0.9647], ["O", 0.1637, 0.3471, 0.8611], ["O", 0.1674, 0.4923, 0.6789], ["O", 0.8407, 0.6629, 0.6322], ["O", 0.8553, 0.0476, 0.7815], ["O", 0.5007, 0.0599, 0.6921], ["O", 0.6864, 0.3361, 0.6329], ["Sc", 0.4587, 0.8738, 0.7177], ["O", 0.4983, 0.1848, 0.919], ["O", 0.1754, 0.6745, 0.8114], ["O", 0.375, 0.6533, 0.727], ["O", 0.9861, 0.1686, 0.9032], ["O", 0.8304, 0.1666, 0.6353], ["O", 0.4898, 0.4933, 0.6331], ["Sc", 0.3281, 0.0066, 0.9352], ["O", 0.5082, 0.6669, 0.9129], ["O", 0.654, 0.9974, 0.9127], ["O", 0.5242, 0.5038, 0.963], ["O", 0.71, 0.8208, 0.8555], ["Sc", 0.2008, 0.4852, 0.8261], ["O", 0.5684, 0.3313, 0.7416], ["Sc", 0.9993, 0.7099, 0.7178], ["O", 0.9372, 0.9845, 0.7172], ["Sc", 0.8578, 0.6729, 0.7908], ["O", 0.1663, 0.855, 0.6329], ["O", 0.4992, 0.0015, 0.9629], ["O", 0.6083, 0.6431, 0.7423], ["Sc", 0.3421, 0.3338, 0.6567], ["O", 0.9694, 0.5175, 0.7259], ["Sc", 0.668, 0.6886, 0.938], ["Sc", 0.4433, 0.3217, 0.9368], ["O", 0.9429, 0.6945, 0.8329], ["O", 0.674, 0.3731, 0.6856], ["Sc", 0.3434, 0.5187, 0.8864], ["O", 0.1651, 0.8557, 0.9641], ["O", 0.2805, 0.142, 0.8468], ["O", 0.4181, 0.6611, 0.7848], ["O", 0.0934, 0.3125, 0.8019], ["Sc", 0.0122, 0.2903, 0.6604], ["Sc", 0.0008, 0.1763, 0.9452], ["Sc", 0.5734, 0.7508, 0.8205], ["O", 0.7314, 0.7517, 0.795], ["Sc", 0.0084, 0.8533, 0.9358], ["O", 0.6401, 0.9247, 0.7404], ["Sc", 0.8365, 0.5106, 0.6607], ["Sc", 0.9777, 0.3384, 0.8792], ["O", 0.339, 0.1629, 0.6355], ["Si", 0.685, 0.3269, 0.7639], ["O", 0.2144, 0.1321, 0.7355], ["O", 0.9888, 0.9974, 0.9645], ["O", 0.0878, 0.0547, 0.8018], ["O", 0.3343, 0.4294, 0.753]]}, "definitions": "The barrier for holes is the channel's valence edge less the insulator's, and that for electrons is the insulator's conduction edge less the channel's. By our own rule, the glass's valence edge passes over one filled level for every 20 anions, which in oxides usually puts it 0.2 to 0.7 eV under the highest, and with nitrogen can put it further. Its conduction edge passes over up to as many empty levels that are spread over fewer than ten atoms.", "run_times": ["r²SCAN and HSE06 on the channel's crystal (8 atoms): 8 s on 16 vCPUs (Intel Xeon).", "melt, quench and vibrations of the glass with PET-MAD, 6 runs (104 atoms): 2,207 to 3,698 s each on 4 vCPUs (AMD EPYC).", "r²SCAN relaxation of the glass in the DFT code, 6 runs (104 atoms): 106 to 353 s each on 16 vCPUs (AMD EPYC, Intel Xeon).", "levels of the glass in the DFT code, once with HSE06 and twice with dielectric-dependent PBE0, 6 runs (104 atoms): 241 to 476 s each on 16 vCPUs (AMD EPYC, Intel Xeon).", "melt and quench of the insulator on the channel with PET-MAD, 10 runs (284 atoms): 1,145 to 1,825 s each on 16 vCPUs (AMD EPYC, Intel Xeon).", "r²SCAN relaxation of the stack in the DFT code, 10 runs (380 atoms): 233 to 642 s each on 16 vCPUs (Intel Xeon)."]}